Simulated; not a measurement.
{"formula": "Ba3Sn2P4", "space_group": "P2_1/c", "property": "point defect", "of": {"defect": "S on P's site", "site": ["P", "4e", 0.0694, 0.6793, 0.1989]}, "method": {"name": "r²SCAN+rVV10 supercell at one k-point, searched from several starting structures in PBEsol, corrected for its size, and set against HSE06's band edges", "program": "VASP 6.6.1, with our DFT code for the band edges and the permittivity, and pydefect 0.10.1 for the correction"}, "notes": ["Charges from +1 to −1 were calculated, in a supercell of 108 atoms whose images lie 13.1 Å apart. There, at one mean-value k-point, away from Γ, VASP relaxed twelve defect structures with PBEsol, and then, with r²SCAN+rVV10, the best at each charge that the defect held. A relaxation stops, often at its first step in the second functional, once it is predicted to gain under 4 meV more in the first or 8 meV in the second, and that gain is counted. One that runs out of steps may have up to 50 meV left. The size correction (after Kumagai and Oba) uses a static permittivity of 16.8 to 18.2 by axis. Of three sites it is on the one that is lowest at a charge of +1, by 0.59 and 0.64 eV in PBEsol. Its other charges were started only there, and on another site its levels may differ. Of the four sites that P has, only three were calculated.", "Only the nearest neighbours are listed, so longer bonds may be left out."], "caution": "Some of these results are doubtful; see the notes after them.", "structure": {"cell": {"a": 7.906, "b": 19.331, "c": 7.878, "beta": 112.82}, "sites": [["Ba", "4e", 0.1813, 0.1955, 0.0515], ["Ba", "4e", 0.233, 0.0614, 0.5481], ["Ba", "4e", 0.2968, 0.688, 0.9302], ["Sn", "4e", 0.2276, 0.5055, 0.5542], ["Sn", "4e", 0.3542, 0.6203, 0.413], ["P", "4e", 0.0268, 0.5571, 0.7099], ["P", "4e", 0.0694, 0.6793, 0.1989], ["P", "4e", 0.4421, 0.1897, 0.8166], ["P", "4e", 0.4688, 0.072, 0.2811]], "relaxed_in": "r²SCAN+rVV10", "starting_structure": "a measured one from the Crystallography Open Database"}, "values": {"host_band_gap_eV": 1.34, "stable_charges": [1, -1], "further_charges_may_be_stable": true, "transition_levels": [{"charges": "+1/-1", "above_valence_band_eV": 1.22, "below_conduction_band_eV": 0.12}], "formation_energy_with_fermi_level_at_valence_band_top_eV": {"+1": -0.15, "-1": 2.29}, "formation_energy_with_fermi_level_in_mid_gap_eV": 0.52, "growth_for_these_energies": {"favours_the_defect": "most", "chemical_potentials_from_elements_at_0_K_eV": {"S": -2.41, "P": -0.3}, "in_equilibrium_with": ["elemental Sn", "solid BaP₃ from the Materials Project", "solid BaS from the Materials Project"]}}, "ground_state": {"method": "r²SCAN+rVV10", "program": "our DFT code", "energy_above_hull_meV_per_atom": 0, "magnetic_order": "none"}, "notes_on_the_results": {"notes": ["Aligned by the mean electrostatic potential, HSE06's valence-band top lies 0.23 eV below r²SCAN+rVV10's, and its conduction-band bottom 0.18 eV above r²SCAN+rVV10's, whose gap is 0.94 eV with the supercell's settings. These values leave out spin–orbit coupling, which hardly changes the ground state's gap. Unless it is said below, a deep level stays put while those edges move, so its depth changes by that edge's shift.", "The level (+1/−1) takes more than one electron at once, but there the charge 0 lies 0.07 eV higher with its electron self-trapped (and its self-interaction taken out), so near that a negative U isn't shown.", "At a charge of +1, it has 1 Sn at 2.55 Å, where P had 1 Sn at 2.50 Å. At a charge of −1, it has 5 Ba at 2.98 to 3.37 Å and 1 Sn at 3.15 Å, where P had 1 Sn at 2.50 Å and 2 Ba at 3.26 Å, and lies 0.6 Å off the site.", "These further numbers aren't settled. The distortion that traps the electron costs 0.50 eV, so that its light would peak at 0.79 eV.", "With the Fermi level at the valence-band top, the formation energy is 1.14 eV at a charge of 0. By these runs that charge is never stable.", "With the Fermi level less than 0.15 eV above the valence-band top its energy is below zero, so it would form until it had pushed the Fermi level back.", "The remaining notes are on the crystal's structure and ground state.", "At its size, the gap in r²SCAN+rVV10 is typically 20 to 40% too narrow, by our tests, and can be under half the real one."], "on_the_method": {"known_error": "Twenty donors' levels were 0.15 eV from measured ones on average, but the seven deeper than 0.1 eV were 0.4 off and the worst 1.4; formation energies were 0.5 eV off for Schottky and Frenkel pairs, nearly all in halides, and a like calculation of neutral oxygen vacancies was 0.8 eV off."}}, "run_times": {"this_property": ["Our DFT code, r²SCAN single point (36 atoms, 10 k-points): 37 s on 4 vCPUs (AMD EPYC).", "Our DFT code, r²SCAN single point (36 atoms, 48 k-points): 29 s on 16 vCPUs (AMD EPYC).", "Our DFT code, r²SCAN single point with band energies, 3 runs (36 atoms, 10 k-points): from 17 s (bands at 10 k-points) to 42 s (bands at 43 k-points) on 16 vCPUs (AMD EPYC), summing to 78 s.", "Our DFT code, HSE06 single point with band energies (36 atoms, 6 k-points, bands at 3 k-points): 5.1 min on 32 vCPUs (AMD EPYC).", "Our DFT code, r²SCAN single point with band energies (36 atoms, 20 k-points, bands at 4 k-points): 21 s on 16 vCPUs (AMD EPYC).", "Our DFT code, r²SCAN DFPT Γ-point phonons, permittivity and Born charges with their ground state (36 atoms, 24 k-points, further k-points of its own for the field's response): 8.5 min on 16 vCPUs (AMD EPYC).", "pydefect, finite-size charge corrections, 26 runs: 2 to 10 s each on 4 vCPUs (AMD EPYC), summing to 1.8 min.", "Its runs, timed or not, include those on the perfect crystal, and any on an element, but not those behind its hull of competing phases."]}}